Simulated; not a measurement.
{"formula": "PbCN2", "space_group": "Pnma", "property": "electric field gradients and quadrupole couplings", "method": {"name": "r²SCAN+rVV10", "program": "dft", "known_error": "In our tests on 74 crystals, 83 quadrupole couplings of various elements lay typically 10% from the measured ones, and within 25% four times in five, though small ones can be far off."}, "notes": ["The gradients are for atoms at rest. Vzz is the tensor's principal value of largest size. A coupling is the size of eQVzz/h, for the isotope's tabulated quadrupole moment Q (Stone, IAEA, INDC(NDS)-0833, 2021). A site's number counts its element's sites in the structure's order.", "Spin–orbit coupling is left out, which can move the gradients at and beside Pb. In our tests it moved some heavy elements' by next to nothing, and Bi's in Bi₂Se₃ by over half.", "We haven't compared a gradient at Pb with measurement, so the known error doesn't cover it.", "The remaining notes are on the crystal's structure and ground state.", "With spin–orbit coupling a gap in r²SCAN+rVV10 is usually too narrow, so it needn't be nearer the real one than the gap without."], "caution": "The crystal's structure or ground state is in some doubt; see the notes after the results.", "structure": {"cell": {"a": 5.535, "b": 3.83, "c": 11.714}, "sites": [["Pb", "4c", 0.1097, 0.25, 0.1378], ["C", "4c", 0.3814, 0.25, 0.9005], ["N", "4c", 0.0812, 0.25, 0.6425], ["N", "4c", 0.1723, 0.25, 0.9392]], "relaxed_in": "r²SCAN+rVV10", "starting_structure": "a calculated one from the Materials Project"}, "values": {"sites": {"Pb": {"Vzz_1e21_V_per_m2": -24.7, "asymmetry": 0.08}, "C": {"Vzz_1e21_V_per_m2": -3.81, "asymmetry": 0.01}, "N1": {"Vzz_1e21_V_per_m2": -0.37, "asymmetry": 0.75, "Vzz_axis": "along c", "isotope": "14N", "quadrupole_coupling_size_MHz": 0.182, "highest_NQR_line_MHz": 0.17}, "N2": {"Vzz_1e21_V_per_m2": 1.76, "asymmetry": 0.34, "Vzz_axis": "towards a neighbouring C", "isotope": "14N", "quadrupole_coupling_size_MHz": 0.867, "highest_NQR_line_MHz": 0.723}}}, "ground_state": {"method": "r²SCAN+rVV10", "program": "dft", "energy_above_hull_meV_per_atom": 53, "magnetic_order": "none"}, "notes_on_the_results": {"notes": ["By Löwdin's projections, N1's p orbital along the axis of Vzz holds 1.37 electrons, and the two across it 1.35 each on average; N2's p orbital along the axis of Vzz holds 1.31 electrons, and the two across it 1.41 each on average. These counts move charge from anions to cations, so they compare only between sites with like neighbours, and to about 0.03 electron. In our tests an imbalance of under 0.2 electron followed the gradient poorly.", "The remaining notes are on the crystal's structure and ground state.", "Spin–orbit coupling narrows the gap in r²SCAN+rVV10 little, if at all. In our tests on such compounds of Pb, Bi or Po, that gap was typically 20 to 30% narrower than HSE06's, which may itself be too wide."]}, "run_times": {"this_property": ["r²SCAN+rVV10 single point with electric field gradients (16 atoms, 160 k-points): 16 s on 4 vCPUs (AMD EPYC).", "r²SCAN+rVV10 single point (16 atoms, 160 k-points): 23 s on 4 vCPUs (AMD EPYC).", "Together these used 2.6 vCPU-minutes."]}}